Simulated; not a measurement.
{"subject": "2H-WS₂ with Mo on 4.17% of the W sites (7.7×10²⁰ cm⁻³)", "series": ["Dopants on 4.17% of the W sites of 2H-WS₂ (7.7×10²⁰ cm⁻³)", "Mo on W in 2H-WS₂"], "host": {"name": "2H-WS₂", "space_group": "P6_3/mmc", "conventional_vectors_ang": {"a": [3.17, 0.0, 0.0], "b": [-1.585, 2.746, 0.0], "c": [0.0, 0.0, 12.494]}, "about": "Its lattice was relaxed beforehand in our DFT code, with r²SCAN+rVV10. It's the bulk layered crystal, and not a monolayer. Where the cell has several layers, only one holds a dopant.", "conduction_edge_at": "0.53 of the way from Γ to K", "valence_edge_at": "Γ"}, "cell": {"about": "One neutral dopant in a periodic cell with the undoped lattice, so the dopants form an ordered array, all of them substitutional, with no pairs, clusters or compensating defects. It doesn't show whether so much can be dissolved, or how much of it would be active in a real sample. In particular, one neutral dopant can't form a negative DX centre by taking another's electron.", "formula": "W23S48Mo", "nearest_dopants_apart_ang": 11.0, "vectors_ang": [[0.0, -10.983, 0.0], [-9.511, -5.491, 0.0], [0.0, 0.0, -12.494]]}, "structure": {"method": "r²SCAN+rVV10 in VASP 6.6.1 (our patched build), on a k-mesh of 3×3×3, through Γ, with our own optimiser. PBEsol first relaxed 6 starts with no symmetry in a cell of 72 atoms: the dopant on its site, with its neighbours moved out or in, with a bond broken in either of two ways, and shaken. r²SCAN+rVV10 then relaxed the lowest few there, each with the symmetry that it nearly had, and the best once more with no symmetry and a bond stretched. A form with less symmetry is taken only if it's lower by about 0.03 eV. In r²SCAN+rVV10, a dopant whose valence differs from the replaced atom's began with a moment, and unless one is given lost it, or was lower without it. A hybrid's own relaxation, which wasn't run, might trap a carrier that this leaves free.", "site": "W site, beside 6 S", "point_group": "-6m2", "keeps_the_site's_symmetry": true, "dopant's_move_ang": 0.0, "bonds_ang": ["S 2.411", "S 2.411", "S 2.411", "S 2.411", "S 2.411", "S 2.411"], "the_replaced_atom's_bonds_ang": ["S 2.409", "S 2.409", "S 2.409", "S 2.409", "S 2.409", "S 2.409"], "atoms_near_the_dopant_ang": ["Mo 0.000 0.000 0.000", "S 0.000 1.834 1.565", "S 0.000 1.834 -1.565", "S -1.588 -0.917 1.565", "S -1.588 -0.917 -1.565", "S 1.588 -0.917 1.565", "S 1.588 -0.917 -1.565", "W -1.589 -2.742 0.000", "W 1.589 -2.742 0.000", "W 3.170 -0.005 0.000", "W -1.580 2.748 0.000", "W -3.170 -0.005 0.000", "W 1.580 2.748 0.000", "S 0.000 -3.656 -1.565", "S 3.166 1.828 1.565", "S 3.166 1.828 -1.565", "S 0.000 -3.656 1.565", "S -3.166 1.828 1.565", "S -3.166 1.828 -1.565"]}, "lattice_strain": {"method": "r²SCAN+rVV10 in VASP 6.6.1 (our patched build): the doped cell's stress, less the undoped cell's and corrected for the plane waves' cutoff and the forces left on its atoms, over the host's stiffness. This is the strain that would free the cell, to first order, averaged over the dopant's orientations. It includes the free carriers' own effect. The bands below are at the undoped lattice, and the gap's further change is the undoped host's under this strain, in r²SCAN+rVV10.", "known_error": "Against measured lattices, for 17 dopants in Si, Ge, diamond, GaAs, GaSb and two oxides, the median error in the strain over the dopants' density was 0.25 Å³, or 9%, with every sign right, which passed our check. In those oxides, Nb's in SrTiO₃ was 1% too large, and Sn's in In₂O₃ 37% too small. It has no layered host.", "mean_linear_strain_percent": 0.0, "by_axis_percent": {"across c": 0.007, "along c": -0.014}, "linear_strain_over_the_dopants'_density_ang3": 0.0, "gap's_further_change_eV": -0.001}, "bands": {"method": "Each method is a self-consistent run in VASP 6.6.1 (our patched build) on the structure above, with a Gaussian smearing of 0.08 eV and no spin–orbit coupling. Our own script unfolds its orbitals by projecting them on the host's Bloch states. A doped cell's band edge is where most of the weight of the host's edge state has gone, so the dopant's own states may lie in the gap beyond it. Where the dopant splits degenerate states, an edge or valley is the mean of those that fold onto one k-point of the cell. Changes are from the same cell with no dopant, and an edge's own shift is against the mean potential at the cores of the host's atoms beyond the dopant's neighbours. A share on an atom is that of the weight within all the atoms' spheres. Carriers count as free where over half of their orbital (or 35%, if that gives a whole number of them) lies on the host's few states nearest the edge, or nearly all on its nearest dozen, and the edge itself holds some. Two filled orbitals that share one such state evenly count as one. The plane waves reach 330 eV, with the PAW files Mo_sv, S_GW and W_sv. The array folds host states near the conduction edge onto each other, and the dopant's self-consistent potential mixes them. The scattering potential is the root-mean-square matrix element between those that first become nearly level, about 0.00 eV from the edge and 0.66 Å⁻¹ apart, times the cell's volume. Where a second band is nearly level at the same wavevector, the mean includes the element with it too, which may be zero by symmetry. In the Born approximation the rate of scattering between them goes as its square. It isn't a mobility, and says nothing of scattering between other states. It's left out where the dopant mixes them strongly with further levels.", "known_error": "For 11 isovalent dopants in tetrahedral hosts and In₂O₃, HSE06's change of gap, with the lattice free, always had the measured sign, and a median error of 0.02 eV, or 18% (15 to 34% in the meta-GGAs). It missed our check on the differences between one host's dopants. In our tests on F in ZnO and Al in Si, a cutoff of 620 eV with finer grids moved the meta-GGAs' change of gap, Fermi level and mass by at most 1%. For Al in 54 atoms of Si, a finer k-mesh moved HSE06's by 3%, 1% and under 1%. The array's shape matters. For 147 dopants in two shapes of cell, scaled to one concentration, r²SCAN's change of gap differed by a median of 0.012 eV (28% of it), and for one in ten by over 0.04 eV, or more than its own size.", "HSE06, a screened hybrid": {"k_mesh": "2×2×2, shifted off Γ", "spin": "It was run without spin.", "outcome": "It gives no free carriers.", "undoped_gap_eV": 1.576, "gap_change_eV": -0.004, "conduction_edge": {"shift_eV": -0.012, "weight_kept_percent": 97, "on_the_dopant_percent": 9.7}, "valence_edge": {"shift_eV": -0.008, "weight_kept_percent": 100, "on_the_dopant_percent": 3.9}, "gap_between_the_cell's_filled_and_empty_bands_at_the_k_points_run_eV": 1.546, "next_valleys": [{"band": "conduction", "at": "0.25 of the way from K to H", "from_the_edge_when_undoped_eV": 0.122, "change_eV": 0.011}], "conduction_band_at_the_level_that_one_electron_for_each_dopant_would_reach": {"slope_over_the_undoped_band's": 0.98, "at_each_pair_of_k_points": [0.95, 1.0, 1.0, 0.97], "with_only_the_seven_nearest_put_down_to_the_array": 0.99, "with_the_array's_own_slowing": 0.97, "weight_kept_percent": 96, "on_the_dopant_percent": 3.7, "mostly_in_its_shell": "d", "on_the_replaced_atom_when_undoped_percent": 3.1}, "scattering_potential_for_electrons_eV_ang3": 11.0}, "r²SCAN, a meta-GGA": {"k_mesh": "5×5×5, through Γ", "spin": "It was run without spin.", "outcome": "It gives no free carriers.", "undoped_gap_eV": 1.149, "gap_change_eV": -0.006, "conduction_edge": {"shift_eV": -0.012, "weight_kept_percent": 98, "on_the_dopant_percent": 8.2}, "valence_edge": {"shift_eV": -0.006, "weight_kept_percent": 100, "on_the_dopant_percent": 4.0}, "gap_between_the_cell's_filled_and_empty_bands_at_the_k_points_run_eV": 1.128, "next_valleys": [{"band": "conduction", "at": "0.25 of the way from K to H", "from_the_edge_when_undoped_eV": 0.168, "change_eV": 0.006}], "conduction_band_at_the_level_that_one_electron_for_each_dopant_would_reach": {"slope_over_the_undoped_band's": 0.98, "at_each_pair_of_k_points": [0.95, 1.0, 1.0, 0.96], "with_only_the_seven_nearest_put_down_to_the_array": 0.98, "with_the_array's_own_slowing": 0.97, "weight_kept_percent": 98, "on_the_dopant_percent": 4.0, "mostly_in_its_shell": "d", "on_the_replaced_atom_when_undoped_percent": 3.1}, "scattering_potential_for_electrons_eV_ang3": 10.0}, "TASK, a meta-GGA made for band gaps": {"k_mesh": "5×5×5, through Γ", "spin": "It was run without spin.", "outcome": "It gives no free carriers.", "undoped_gap_eV": 1.374, "gap_change_eV": 0.0, "conduction_edge": {"shift_eV": -0.007, "weight_kept_percent": 89, "on_the_dopant_percent": 6.4}, "valence_edge": {"shift_eV": -0.007, "weight_kept_percent": 100, "on_the_dopant_percent": 4.0}, "gap_between_the_cell's_filled_and_empty_bands_at_the_k_points_run_eV": 1.297, "next_valleys": [{"band": "conduction", "at": "0.25 of the way from K to H", "from_the_edge_when_undoped_eV": 0.022, "change_eV": -0.011}], "conduction_band_at_the_level_that_one_electron_for_each_dopant_would_reach": {"slope_over_the_undoped_band's": 1.0, "at_each_pair_of_k_points": [0.99, 1.01, 1.01, 0.98], "with_only_the_seven_nearest_put_down_to_the_array": 1.0, "with_the_array's_own_slowing": 0.97, "weight_kept_percent": 84, "on_the_dopant_percent": 5.3, "mostly_in_its_shell": "d", "on_the_replaced_atom_when_undoped_percent": 3.1}, "notes": ["The cell's own gap is narrower than that between these edges, since other states lie between them."]}, "LAK, a meta-GGA made for gaps and bonding": {"k_mesh": "5×5×5, through Γ", "spin": "It was run without spin.", "outcome": "It gives no free carriers.", "undoped_gap_eV": 1.193, "gap_change_eV": -0.006, "conduction_edge": {"shift_eV": -0.015, "weight_kept_percent": 97, "on_the_dopant_percent": 8.7}, "valence_edge": {"shift_eV": -0.009, "weight_kept_percent": 100, "on_the_dopant_percent": 4.2}, "gap_between_the_cell's_filled_and_empty_bands_at_the_k_points_run_eV": 1.158, "next_valleys": [{"band": "conduction", "at": "0.25 of the way from K to H", "from_the_edge_when_undoped_eV": 0.163, "change_eV": 0.01}], "conduction_band_at_the_level_that_one_electron_for_each_dopant_would_reach": {"slope_over_the_undoped_band's": 0.99, "at_each_pair_of_k_points": [0.95, 1.01, 1.01, 0.98], "with_only_the_seven_nearest_put_down_to_the_array": 0.99, "with_the_array's_own_slowing": 0.97, "weight_kept_percent": 97, "on_the_dopant_percent": 4.2, "mostly_in_its_shell": "d", "on_the_replaced_atom_when_undoped_percent": 3.1}, "scattering_potential_for_electrons_eV_ang3": 12.0}, "agreement": "The methods agree on the number of free carriers. At the undoped lattice the gap changes by no more than 0.01 eV in HSE06, r²SCAN, TASK and LAK."}, "run_times": ["PBEsol relaxation of a doped cell in VASP, 6 runs (72 atoms): 448 to 1,255 s each on 8 vCPUs (AMD EPYC, Intel Xeon).", "r²SCAN+rVV10 relaxation of a doped cell in VASP, 2 runs (72 atoms): 544 to 1,456 s each on 32 vCPUs (AMD EPYC, Intel Xeon).", "r²SCAN+rVV10 stress of the doped cell in VASP (72 atoms): 1,578 s on 32 vCPUs (Intel Xeon).", "r²SCAN+rVV10 stress of the undoped cell in VASP (72 atoms): 1,370 s on 32 vCPUs (AMD EPYC).", "r²SCAN bands of the doped cell in VASP (72 atoms): 1,263 s on 32 vCPUs (Intel Xeon).", "r²SCAN bands of the undoped cell in VASP (72 atoms): 733 s on 32 vCPUs (AMD EPYC).", "TASK bands of the doped cell in VASP (72 atoms): 1,468 s on 32 vCPUs (Intel Xeon).", "TASK bands of the undoped cell in VASP (72 atoms): 1,008 s on 32 vCPUs (AMD EPYC).", "LAK bands of the doped cell in VASP (72 atoms): 1,022 s on 32 vCPUs (Intel Xeon).", "LAK bands of the undoped cell in VASP (72 atoms): 1,253 s on 32 vCPUs (AMD EPYC).", "HSE06 bands of the doped cell in VASP (72 atoms): 7,443 s on 32 vCPUs (AMD EPYC).", "HSE06 bands of the undoped cell in VASP (72 atoms): 8,681 s on 32 vCPUs (AMD EPYC)."]}